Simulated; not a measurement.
{"formula": "PtCu6Zn2", "space_group": "C2/m", "property": "orbital make-up of the electronic states", "method": {"name": "r²SCAN, with Löwdin's projections of the states", "program": "our DFT code", "known_error": "In our tests on 61 crystals, our DFT code and VASP agreed within 0.05 eV on a centre and 1 point on a share nine times in ten, but another choice of orbitals often changes a share by 10 to 60% of itself, and typically moves a centre by 0.1 eV, or by 0.3 for an early metal's d and 0.7 for a metal's p."}, "notes": ["Our DFT code projects the states on free atoms' orbitals, made orthogonal by Löwdin's method, and our own script averages over energy, so counts and shares are approximate.", "A shell's centre is the mean energy of the middle 80% of its filled states, over all its element's atoms, and its marks are the means around their 10% and 90% points. Its count includes its share of the bonds, so a formally empty shell has one too.", "In our tests against measurement (in arXiv:1505.05245 and arXiv:2007.11150), r²SCAN put the d states of Zn and Cd 1.6 to 3.2 eV too high.", "Energies are from the Fermi level, and states are counted down to −12 eV, or −17 for Zn 3d. A shell may have gaps between its marks, so its centre is a mean and needn't be a level. Weight in a distant band can pull a mark far out, and the centre too.", "Densities of states are of both spins, and are converged to about 5%, except beside narrow peaks and in dips. Those at the Fermi level are averaged over about 0.1 eV, so beside a steep edge they take in its tail.", "These states are calculated without spin–orbit coupling, which would split Pt 5d."], "caution": "Some of these results are doubtful; see the notes after them.", "structure": {"cell": {"a": 8.213, "b": 3.693, "c": 7.758, "beta": 109.16}, "sites": [["Pt", "2a", 0, 0, 0], ["Cu", "4i", 0.0021, 0, 0.3418], ["Cu", "4i", 0.3345, 0, 0.4468], ["Cu", "4i", 0.336, 0, 0.1198], ["Zn", "4i", 0.3284, 0, 0.773]], "relaxed_in": "r²SCAN", "starting_structure": "a calculated one from the Alexandria database"}, "values": {"filled_shells": {"Pt 5d": {"electrons_per_atom": 9.3, "centre_eV": -3.5, "lower_mark_eV": -5.8, "upper_mark_eV": -1.4}, "Cu 3d": {"electrons_per_atom": 9.8, "centre_eV": -3.07, "lower_mark_eV": -4.5, "upper_mark_eV": -1.9}, "Zn 3d": {"electrons_per_atom": 10.0, "centre_eV": -7.65, "lower_mark_eV": -7.9, "upper_mark_eV": -6.9}}, "states_at_the_fermi_level_per_eV_per_atom": 0.27, "mean_states_per_eV_per_atom_in_ranges_from_the_fermi_level": {"−1.5 to 0 eV": 0.4, "−0.3 to 0 eV": 0.28, "0 to 0.3 eV": 0.27, "0 to 1.5 eV": 0.27}, "shares_at_the_fermi_level_percent": {"Cu 3d": 22, "Pt 5d": 9, "Zn 3d": 1, "the rest": 68}, "states_at_the_fermi_level_per_eV_per_atom_of_its_element": {"Pt 5d": 0.22, "Cu 3d": 0.09, "Zn 3d": 0.008}}, "ground_state": {"method": "r²SCAN", "program": "our DFT code", "energy_above_hull_meV_per_atom": 27, "magnetic_order": "none"}, "notes_on_the_results": {"notes": ["Within 1.5 eV of the Fermi level the density of states, per eV and atom and averaged over about 0.1 eV, is highest (0.84) at the lower end of that range. Within 1.5 eV of the Fermi level it is lowest (0.23) at the upper end of that range.", "The rest of the states lies in shells that aren't named, such as most elements' outer s, or in no orbital, as between the atoms. At the Fermi level it is so large that the named shells are a poor description. Most metals' empty p shells aren't projected on, so their neighbours' counts and shares take in part of that weight."]}, "run_times": {"this_property": ["Our DFT code, r²SCAN single point with density of states (9 atoms, 11×11×11 k-mesh, 20×20×20 k-mesh for the density of states): 96 s on 16 vCPUs (AMD EPYC)."]}}